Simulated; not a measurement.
{"formula": "CrVMoO7", "space_group": "P-1", "property": "vacancy", "of": {"defect": "Mo vacancy", "charge": 0}, "method": {"name": "r²SCAN+U (U = 1 eV on Cr, 1 eV on V and 2.7 eV on Mo) supercell, relaxed in a fixed cell", "program": "dft", "known_error": ""}, "notes": ["It is in an antiferromagnetic supercell of 80 atoms that repeats every 10.5 Å.", "With a U, the energy of elemental Mo has a shift that is fitted to measured formation enthalpies.", "In the compound the chemical potential of Mo is at most its element's, and wherever it is lower, the vacancy costs less by as much.", "Only the neutral defect was calculated, though in a crystal with a gap a charged one may cost less.", "The remaining notes are on the crystal's structure and ground state.", "In our tests on oxides, the gap in r²SCAN with a U missed measured ones by 0.5 eV on average, and was about as often too wide as too narrow.", "r²SCAN+U can choose the wrong magnetic order, or give one to a crystal that really has none."], "caution": "Some of these results are doubtful; see the notes after them.", "structure": {"cell": {"a": 5.523, "b": 6.608, "c": 7.867, "alpha": 83.85, "beta": 90.49, "gamma": 78.26}, "sites": [["Cr", "2i", 0.1733, 0.3124, 0.0951], ["V", "2i", 0.3112, 0.7605, 0.164], ["Mo", "2i", 0.2874, 0.7898, 0.6091], ["O", "2i", 0.0591, 0.6822, 0.7181], ["O", "2i", 0.108, 0.6235, 0.0745], ["O", "2i", 0.2062, 0.0123, 0.1119], ["O", "2i", 0.2091, 0.0538, 0.5973], ["O", "2i", 0.3366, 0.7034, 0.3926], ["O", "2i", 0.4105, 0.3092, 0.9149], ["O", "2i", 0.437, 0.2911, 0.2649]], "relaxed_in": "r²SCAN+U (U = 1 eV on Cr, 1 eV on V and 2.7 eV on Mo)", "starting_structure": "a measured one from the Crystallography Open Database"}, "values": {"formation_energy_with_its_atom_put_in_its_element_eV": 9.57, "element_as": "Mo's fitted energy", "change_of_net_moment_muB": 0.0}, "ground_state": {"method": "r²SCAN+U", "program": "dft", "energy_above_hull_meV_per_atom": 5, "magnetic_order": "antiferromagnetic"}, "notes_on_the_results": {"notes": ["Those differ slightly, which adds to the error of any difference between the runs, and can by itself fail a check.", "Relaxing moves the nearest atoms: 4 O by between 0.77 Å inwards and 0.25 Å outwards. That counts only the distance from the site, and the whole move is up to 1.44 Å. The distances that shorten by 0.4 Å or more, to under 3.6 Å, are 1 O–O from 2.82 to 1.21 Å, 1 Cr–O from 4.13 to 3.04 Å, 1 O–O from 3.31 to 2.81 Å, 1 O–O from 4.69 to 3.50 Å and 1 O–O from 4.57 to 3.56 Å.", "The crystal's gap in r²SCAN+U is 2.49 eV, and the vacancy leaves 4.0 electrons in it, about 0.5 eV above the valence band, and 2.0 empty states in it, about 1.0 eV above the valence band, and 1.0 empty states in it, about 1.4 eV above the valence band, and 4.0 empty states in it, about 1.9 eV above the valence band. Further empty levels lie down to about 0.3 eV under the conduction band, and further filled levels lie up to about 0.2 eV above the valence band.", "If Mo's charge in the crystal is +6, as was assumed, its vacancy leaves six holes. A U can hold them on single atoms, so relaxations were started with them on chosen atoms, and with none chosen. In the lowest, they go partly to 1 Cr at 3.7 Å from the empty site. The moment within that atom's sphere is 0.9 μB, against 2.3 in the crystal. Of the three starts, two ended in that state. The start with none chosen ended with them partly on 1 Cr at 3.7 Å, 0.40 eV higher, and with a net moment of 2.0 μB in the cell against the lowest's 0.0. No start put a lone hole on a single anion. Other placements may be lower.", "A learned potential (PET-OMat) gave DFT its first guess. It also pushed the atoms around this vacancy to look for other minima, and the lowest that it reached in that way led DFT to the form that counts. Such a search can miss a still lower one. Five further starting structures for DFT had a new bond or two between the vacancy's anions, or one anion moved into the empty site. Those gave no clearly lower form. Also relaxed: the same site from a starting structure with bonded anions, 0.15 eV higher (its largest move is O's 1.41 Å, its shortest new contact is O–O at 1.21 Å and its highest filled level lies about 0.6 eV above the valence band); the same site from a starting structure with bonded anions, 0.99 eV higher (its largest move is O's 2.03 Å, its shortest new contact is O–O at 1.30 Å and its highest filled level lies about 0.9 eV above the valence band); the same site from a starting structure with an anion in the empty site, 1.20 eV higher (its largest move is O's 1.52 Å, its shortest new contact is O–O at 1.29 Å and its highest filled level lies about 1.3 eV above the valence band)."]}, "run_times": {"this_property": ["The learned potential PET-OMat, relaxations of a supercell with a vacancy (79 atoms, 1 defect position): 4.5 min on 16 vCPUs (Intel Xeon).", "r²SCAN+U relaxation in a fixed cell, 18 runs (8 k-points, spin-polarised): from 1.7 min (80 atoms, 6 steps) to 18 min (79 atoms, 22 steps) on 16 vCPUs, summing to 2.4 h.", "r²SCAN+U single point, 2 runs (40 atoms, spin-polarised): 23 s (16 k-points) and 43 s (36 k-points) on 4 vCPUs (AMD EPYC).", "r²SCAN+U relaxation in a fixed cell (79 atoms, 8 k-points, spin-polarised, 19 steps): 47 min on 16 vCPUs (Intel Xeon).", "r²SCAN+U single point (79 atoms, 18 k-points, spin-polarised): 72 s on 16 vCPUs (AMD EPYC).", "Together these used 53 vCPU-hours.", "Its runs, timed or not, include those on the perfect crystal, but not any shared ones behind its element's energy."]}}